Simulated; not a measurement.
{"formula": "TiTa2Au", "space_group": "P4mm", "property": "electric field gradients and quadrupole couplings", "method": {"name": "r²SCAN", "program": "dft", "known_error": "These runs use's own PAW data, which differ from the ground state's."}, "notes": ["The gradients are for atoms at rest. Vzz is the tensor's principal value of largest size. A coupling is the size of eQVzz/h, for the isotope's tabulated quadrupole moment Q (Stone, IAEA, INDC(NDS)-0833, 2021). A site's number counts its element's sites in the structure's order.", "Spin–orbit coupling is left out, which can move the gradients at and beside Ta and Au. In our tests it moved some heavy elements' by next to nothing, and Bi's in Bi₂Se₃ by over half."], "caution": "Some of these results are doubtful; see the notes after them.", "structure": {"cell": {"a": 3.326, "c": 6.294}, "sites": [["Ti", "1a", 0, 0, 0], ["Ta", "1a", 0, 0, 0.4833], ["Ta", "1b", 0.5, 0.5, 0.2439], ["Au", "1b", 0.5, 0.5, 0.7518]], "relaxed_in": "r²SCAN", "starting_structure": "a calculated one from the Alexandria database"}, "values": {"sites": {"Ti": {"Vzz_1e21_V_per_m2": 0.97, "asymmetry": 0.0, "isotope": "49Ti", "quadrupole_coupling_size_MHz": 5.78, "highest_NQR_line_MHz": 1.24}, "Ta1": {"Vzz_1e21_V_per_m2": 13.6, "asymmetry": 0.0, "isotope": "181Ta", "quadrupole_coupling_size_MHz": 1046, "highest_NQR_line_MHz": 224}, "Ta2": {"Vzz_1e21_V_per_m2": 24.4, "asymmetry": 0.0, "isotope": "181Ta", "quadrupole_coupling_size_MHz": 1869, "highest_NQR_line_MHz": 400}, "Au": {"Vzz_1e21_V_per_m2": -22.0, "asymmetry": 0.0, "Vzz_axis": "along c (towards a neighbouring Ta)", "isotope": "197Au", "quadrupole_coupling_size_MHz": 291, "highest_NQR_line_MHz": 146}}}, "ground_state": {"method": "r²SCAN", "program": "dft", "energy_above_hull_meV_per_atom": 100, "magnetic_order": "none"}, "notes_on_the_results": {"notes": ["By Löwdin's projections in the DFT code, Au's d orbitals hold 9.51 electrons, and dxy + dx²−y² − (dxz + dyz)/2 − dz² is +0.05, with z along the axis of Vzz. These counts move charge from anions to cations, so they compare only between sites with like neighbours, and to about 0.03 electron. A positive imbalance makes Vzz more positive, but uneven p orbitals, which aren't counted, often outweigh it.", "The gradient at Au is less sure than the known error says. Those of linear gold(I) were 11 to 38% too small, and those of square-planar gold(III) up to 1.9 mm/s off, most of all where the measured one is near zero.", "At Ti, Ta1 and Ta2, a coarser mesh of k-points may change the gradient by up to a quarter, or by 0.04 × 10²¹ V/m² where it is small."]}, "run_times": {"this_property": ["r²SCAN single point with electric field gradients (4 atoms, 14,872 k-points): 6.2 min on 4 vCPUs (Intel Xeon).", "r²SCAN single point with electric field gradients on a coarser k-mesh as a check (4 atoms, 5,776 k-points): 3.3 min on 4 vCPUs (Intel Xeon).", "r²SCAN single point (4 atoms, 3,072 k-points): 43 s on 4 vCPUs (Intel Xeon).", "Together these used 41 vCPU-minutes."]}}